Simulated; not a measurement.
{"material": "amorphous Si₇₅H₂₅ at 1.947 g/cm³", "family": "covalent amorphous films", "design": {"base": "Si", "second": "H", "second_percent": 25, "third": null, "third_percent": 0, "fourth": null, "fourth_percent": 0, "packing": 88}, "nominal_atomic_percent": {"H": 25.0, "Si": 75.0}, "method": "One cell of this glass, which learned potentials quenched from the melt and DFT then relaxed. One cell's values scatter about the glass's. Springs hindered gas molecules from forming while it was hot, and where there is Si they also hinder any O from bonding to C or H. The density is an input. So fast a quench leaves far more dangling bonds than a real film has, and the composition may really crystallise or unmix. VASP then calculated the cells in r²SCAN+rVV10 at one k-point, without spin. A cell counts as relaxed if no force is over 0.15 eV/Å. A learned potential proposes how the ions follow a strain or a field, and directions in which it slides are pinned. That can leave one cell's modulus a fifth too high. The moduli are Voigt's averages, an upper bound. Neighbours are counted within 0.4 Å of the sum of their covalent radii but not across four-membered rings, and their means are over the atoms other than hydrogen. The mean bond length averages each kind of bond's median, and leaves out bonds to hydrogen. The formation energy is from the elements' crystals and molecules, whose runs had their own cutoff and k-meshes, with no correction. The electrons' responses are plain r²SCAN's. The spectrum is of independent electrons on a finer mesh, with the empty bands raised by HSE06's shift. The index is at 633 nm, from ε∞ in a finite field, with that spectrum's dispersion. A defect's absorption can pull a cell's index below √ε∞.", "check_against_measurements": {"summary": "Against measurements on deposited films, at their measured densities, this method's mean error, and its root-mean-square error in a change, were: Young's modulus 15% high and 31% (9 cases, and 4 with no value); index 31% high and 76% (10 cases, and 7 with no value); dielectric constant κ 4% low and 23% (13 cases, and 1 with no value). Over amorphous materials of all sorts, they were 1% high and 2% for 50 bond lengths, and 1% high and 13% for 53 coordination numbers. The index did no better than predicting no change. No formation energy or thermal conductivity was compared.", "properties": {"Young's modulus": {"bar": "missed, with an error in a change of 31%, against a bar of 22% and 143% for predicting no change", "least_change_taken_as_resolved": "37%"}, "dielectric constant κ": {"bar": "missed, with an error in a change of 23%, against a bar of 15% and 40% for predicting no change", "least_change_taken_as_resolved": "27%"}, "mean bond length": {"bar": "missed, with an error in a change of 2.7% among films, against a bar of 2% and 22% for predicting no change", "least_change_taken_as_resolved": "4%"}, "mean coordination number": {"bar": "missed, with an error in a change of 13% (15% among films), against a bar of 10% and 69% for predicting no change", "least_change_taken_as_resolved": "17%"}}, "failed": {"refractive index": "an error in a change of 76%, against a bar of 3.5% and 18% for predicting no change"}}, "caution": "Some of these results are doubtful; see the notes after them.", "atoms_in_the_cell": {"H": 30, "Si": 90}, "density_g_per_cm3": 1.947, "youngs_modulus_gpa": 62.746, "mean_coordination": 3.978, "mean_bond_length_angstrom": 2.346, "formation_energy_ev_per_atom": 0.223, "pressure_gpa": 0.395, "bulk_modulus_gpa": 40.412, "shear_modulus_gpa": 25.276, "failures": [], "structure_from_the_learned_potential": {"cubic_cell_side_angstrom": 12.969, "positions_angstrom": {"H": [[12.64, 10.475, 0.288], [5.408, 3.36, 0.005], [5.028, 2.21, 5.596], [2.983, 2.192, 0.108], [6.318, 2.606, 11.299], [2.345, 5.88, 8.942], [4.133, 4.133, 8.311], [2.972, 3.208, 6.565], [5.998, 1.439, 8.646], [3.621, 9.341, 10.592], [3.362, 6.2, 12.502], [1.746, 4.384, 11.107], [3.118, 2.667, 10.722], [3.259, 10.59, 12.343], [12.548, 7.803, 0.395], [1.119, 4.753, 1.154], [6.256, 8.383, 2.853], [6.218, 4.404, 2.811], [8.401, 7.92, 3.235], [4.913, 4.208, 5.996], [4.451, 7.058, 2.027], [3.068, 1.031, 8.525], [4.507, 6.095, 10.363], [1.315, 6.562, 2.199], [2.164, 9.377, 1.853], [4.162, 9.425, 2.088], [3.516, 5.965, 6.825], [1.129, 7.407, 11.757], [1.052, 1.555, 3.727], [3.847, 7.576, 5.063]], "Si": [[7.922, 1.086, 6.2], [0.719, 10.961, 10.33], [7.981, 4.874, 11.11], [9.867, 3.939, 7.651], [11.845, 5.457, 10.435], [8.487, 11.862, 1.239], [8.071, 7.24, 11.372], [0.706, 7.175, 3.412], [6.617, 5.865, 7.771], [11.981, 0.261, 5.544], [9.402, 7.385, 8.064], [4.538, 11.271, 12.691], [10.747, 9.266, 8.365], [8.745, 11.829, 5.957], [8.114, 6.691, 6.167], [12.787, 11.119, 1.633], [4.567, 5.002, 7.194], [0.182, 7.375, 10.607], [6.409, 10.889, 9.646], [10.951, 1.315, 2.234], [10.41, 5.501, 3.833], [12.26, 4.139, 3.866], [4.616, 12.293, 6.647], [1.618, 0.835, 8.821], [5.698, 0.527, 2.944], [6.629, 9.346, 8.061], [9.145, 4.696, 5.562], [4.756, 0.156, 11.304], [11.051, 5.748, 8.309], [5.787, 0.955, 5.333], [12.876, 1.793, 1.029], [12.616, 1.841, 11.679], [0.545, 2.855, 8.396], [2.864, 12.526, 5.029], [11.243, 2.229, 8.46], [7.363, 7.512, 9.173], [12.801, 6.496, 6.978], [8.492, 8.433, 4.631], [7.809, 4.122, 8.796], [4.621, 10.843, 1.99], [11.815, 9.275, 10.51], [0.504, 3.792, 10.54], [5.891, 7.387, 1.826], [8.873, 2.397, 2.262], [4.69, 6.217, 11.832], [9.156, 4.708, 2.057], [6.91, 5.299, 1.828], [0.767, 5.354, 5.171], [11.15, 7.454, 0.77], [9.73, 11.329, 8.051], [11.375, 7.522, 3.139], [6.286, 10.057, 11.823], [1.091, 9.497, 2.881], [5.463, 10.122, 6.223], [1.517, 3.298, 6.276], [10.744, 9.138, 4.702], [6.136, 7.89, 12.516], [2.948, 10.251, 9.625], [1.416, 12.901, 1.234], [10.168, 4.304, 11.562], [7.303, 1.025, 1.177], [9.951, 8.679, 12.045], [10.923, 5.09, 0.617], [8.573, 11.696, 10.064], [12.86, 4.039, 1.596], [0.813, 10.172, 6.731], [2.032, 10.386, 4.788], [8.556, 10.6, 12.216], [6.164, 4.605, 12.674], [11.156, 2.127, 4.43], [3.419, 12.699, 2.728], [8.852, 2.566, 4.647], [11.367, 0.01, 7.768], [3.025, 1.57, 11.725], [10.653, 11.518, 4.552], [0.4, 11.927, 8.231], [12.056, 8.674, 6.555], [1.411, 7.001, 8.632], [8.526, 0.98, 10.367], [10.536, 2.16, 10.707], [7.266, 10.394, 4.83], [1.193, 0.213, 11.143], [4.479, 12.063, 9.144], [6.741, 1.291, 11.828], [3.589, 8.89, 5.727], [2.456, 8.899, 7.795], [1.16, 1.17, 5.172], [6.738, 11.346, 2.777], [7.43, 1.84, 8.444], [10.629, 11.998, 2.281]]}}, "structure_relaxed_by_dft": {"cubic_cell_side_angstrom": 12.969, "positions_angstrom": {"H": [[12.63, 10.511, 0.274], [5.413, 3.358, 0.022], [5.04, 2.23, 5.668], [2.885, 2.261, 0.095], [6.362, 2.621, 11.306], [2.326, 5.86, 8.95], [4.1, 4.106, 8.315], [2.984, 3.212, 6.537], [5.995, 1.382, 8.664], [3.653, 9.301, 10.623], [3.355, 6.285, 12.462], [1.719, 4.394, 11.073], [3.174, 2.702, 10.701], [3.24, 10.62, 12.384], [12.583, 7.817, 0.388], [1.127, 4.745, 1.132], [6.219, 8.389, 2.88], [6.251, 4.383, 2.814], [8.386, 7.92, 3.222], [4.937, 4.24, 6.012], [4.433, 7.021, 2.005], [3.046, 1.033, 8.408], [4.543, 6.111, 10.331], [1.306, 6.537, 2.144], [2.187, 9.414, 1.82], [4.198, 9.418, 2.005], [3.47, 5.963, 6.836], [1.132, 7.38, 11.747], [1.042, 1.523, 3.709], [3.866, 7.575, 5.035]], "Si": [[7.931, 1.091, 6.221], [0.732, 10.953, 10.318], [7.967, 4.875, 11.117], [9.838, 3.917, 7.646], [11.825, 5.449, 10.391], [8.495, 11.874, 1.259], [8.084, 7.239, 11.411], [0.727, 7.168, 3.36], [6.591, 5.876, 7.794], [11.985, 0.269, 5.556], [9.399, 7.404, 8.058], [4.514, 11.316, 12.74], [10.76, 9.26, 8.357], [8.753, 11.84, 5.961], [8.103, 6.685, 6.184], [12.797, 11.123, 1.639], [4.537, 5.011, 7.219], [0.173, 7.356, 10.603], [6.391, 10.902, 9.694], [10.972, 1.314, 2.223], [10.408, 5.494, 3.844], [12.247, 4.136, 3.852], [4.598, 12.304, 6.696], [1.604, 0.845, 8.749], [5.711, 0.526, 2.982], [6.563, 9.329, 8.108], [9.129, 4.691, 5.557], [4.741, 0.19, 11.349], [11.032, 5.744, 8.271], [5.774, 0.962, 5.38], [12.905, 1.775, 1.024], [12.637, 1.833, 11.67], [0.532, 2.866, 8.335], [2.862, 12.523, 5.082], [11.227, 2.222, 8.456], [7.395, 7.505, 9.213], [12.798, 6.486, 6.96], [8.485, 8.415, 4.632], [7.787, 4.116, 8.812], [4.625, 10.848, 2.039], [11.815, 9.267, 10.501], [0.49, 3.781, 10.492], [5.878, 7.38, 1.85], [8.89, 2.389, 2.258], [4.692, 6.23, 11.809], [9.159, 4.709, 2.058], [6.915, 5.305, 1.83], [0.765, 5.37, 5.135], [11.186, 7.447, 0.772], [9.739, 11.319, 8.047], [11.381, 7.511, 3.141], [6.258, 10.068, 11.865], [1.116, 9.505, 2.861], [5.454, 10.142, 6.225], [1.531, 3.306, 6.224], [10.732, 9.134, 4.709], [6.136, 7.896, 12.538], [2.961, 10.207, 9.656], [1.474, 12.893, 1.241], [10.17, 4.31, 11.55], [7.3, 1.038, 1.183], [9.963, 8.68, 12.065], [10.936, 5.074, 0.618], [8.587, 11.664, 10.071], [12.872, 4.023, 1.58], [0.819, 10.161, 6.718], [2.047, 10.389, 4.781], [8.545, 10.596, 12.244], [6.149, 4.613, 12.678], [11.156, 2.131, 4.426], [3.42, 12.692, 2.785], [8.847, 2.562, 4.645], [11.37, 0.001, 7.78], [3.006, 1.622, 11.723], [10.665, 11.514, 4.567], [0.41, 11.911, 8.199], [12.063, 8.664, 6.55], [1.402, 6.987, 8.626], [8.536, 0.957, 10.381], [10.549, 2.147, 10.716], [7.277, 10.392, 4.853], [1.219, 0.25, 11.045], [4.455, 12.071, 9.193], [6.751, 1.286, 11.832], [3.595, 8.873, 5.722], [2.463, 8.886, 7.801], [1.158, 1.168, 5.166], [6.753, 11.354, 2.806], [7.419, 1.827, 8.466], [10.636, 11.997, 2.293]]}}, "notes_on_the_results": {"known_limit": "A later test found that the cells of amorphous Si₇₅H₂₅ at 1.947 g/cm³ (a packing of 88) have partly unmixed. On average, Si is 96% of the atoms in a cell's richer half and 57% in the other, where a random mix would give about 81% and 69%. The means over the cells may therefore depend on their size, and needn't be a uniform film's. "}, "run_times": ["melt and quenches on learned NEPs in LAMMPS, and an anneal on PET-MAD-S 1.6, 6 runs (120 atoms): 5,504 to 5,695 s each on 4 vCPUs (AMD EPYC).", "r²SCAN+rVV10 relaxation in VASP, 6 runs (120 atoms): 281 to 620 s each on 16 vCPUs (AMD EPYC, Intel Xeon).", "r²SCAN response to a field in VASP, 4 runs (120 atoms): 769 to 1,935 s each on 16 vCPUs (AMD EPYC, Intel Xeon).", "r²SCAN+rVV10 force constants in VASP, 4 runs (120 atoms): 540 to 1,011 s each on 16 vCPUs (AMD EPYC).", "r²SCAN+rVV10 elastic constants in VASP, 6 runs (120 atoms): 478 to 1,326 s each on 16 vCPUs (AMD EPYC, Intel Xeon).", "HSE06 levels in VASP, 4 runs (120 atoms): 70 to 123 s each on 16 vCPUs (AMD EPYC).", "r²SCAN optical spectrum in VASP, 4 runs (120 atoms): 347 to 384 s each on 16 vCPUs (AMD EPYC, Intel Xeon)."]}